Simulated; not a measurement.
{"formula": "KRhNpS3", "space_group": "Cmcm", "property": "refractive index and optical absorption", "method": {"name": "r²SCAN by independent particles, moved to HSE06's gap, without excitons, local fields, phonons or spin–orbit coupling", "program": "dft", "known_error": "In our test on PbTe, whose gap spin–orbit coupling nearly closes, this method falsely made it a solar cell of 28% efficiency."}, "notes": ["Spin–orbit coupling, which is left out, splits a partly filled f shell, and may change the gap and this spectrum markedly.", "The onsets share the error of HSE06's gap. We have no test on such magnets, and in our tests on four magnetic dioxides of actinides HSE06 missed the measured gap by 0.3 eV on average.", "The remaining notes are on the crystal's structure and ground state.", "A partly filled 5f shell has several states in r²SCAN, and a calculation can end in one that is up to 0.1 eV per atom above the lowest, with another gap and another ranking of the magnetic orders.", "The ground state's moments on neptunium are the spins alone, without the orbital moments that spin–orbit coupling brings. The real moments on neptunium, and their order, may be quite different, or they may vanish.", "r²SCAN puts the filled 5f levels of neptunium too high and the empty ones too low, so the real gap may be much wider than r²SCAN's.", "The ground state's two gaps alone don't show whether spin–orbit coupling has inverted the bands.", "r²SCAN can choose the wrong magnetic order, or give one to a crystal that really has none."], "caution": "Some of these results are doubtful; see the notes after them.", "values": {"refractive_index_at_long_wavelengths": 3.99, "electronic_permittivity": 15.9, "refractive_index_at_589_nm": 2.58, "refractive_index_at_589_nm_by_polarisation": {"along a": 2.49, "along b": 2.42, "along c": 3.22}, "birefringence_at_long_wavelengths": 2.524, "birefringence_at_589_nm": 0.802, "abbe_number": null, "onset_of_direct_absorption_at_1_per_μm_eV": 1.16, "onset_above_band_gap_eV": 0.22, "onset_of_direct_absorption_at_10_per_μm_eV": 1.18, "direct_absorption_at_589_nm_per_μm": 53, "efficiency_of_an_ideal_solar_cell_0.5_μm_thick_by_direct_absorption_percent": 25.1}, "structure": {"cell": {"a": 3.964, "b": 13.706, "c": 10.508}, "sites": [["K", "4c", 0, 0.2652, 0.25], ["Rh", "4c", 0, 0.5458, 0.25], ["Np", "4a", 0, 0, 0], ["S", "4c", 0, 0.958, 0.25], ["S", "8f", 0, 0.3703, 0.5526]], "relaxed_in": "r²SCAN", "starting_structure": "a calculated one from the Open Quantum Materials Database"}, "ground_state": {"method": "r²SCAN", "program": "dft", "energy_above_hull_meV_per_atom": 122, "magnetic_order": "antiferromagnetic"}, "notes_on_the_results": {"notes": ["Spin–orbit coupling takes much of r²SCAN's gap, so this spectrum, which lacks it, may be far from the real one.", "Every transition is moved up by 0.90 eV, which makes the least direct gap 1.16 eV, as in HSE06. The band gap in HSE06 is 0.94 eV, and without phonons nothing is absorbed between the two.", "The transition across r²SCAN's least direct gap is weak: its Kane energy 2|p|²/m is 0.21 eV, as a mean over polarisations (0.62 along a, 0.01 along b and 0.00 along c). No transition at that point up to 3.0 eV higher has a mean Kane energy of 1 eV. But absorption is strong just above that gap, so the transition across the least direct gap doesn't describe the edge.", "The polarisations' onsets lie close together: their spread, from where one reaches 1 per μm to where all do, is 0.05 eV.", "Up to 8 eV, the mean ε₂, smoothed by 0.1 eV, has peaks of 35 at 1.4 eV and 5.8 at 5.4 eV.", "Light of 589 nm lies above the direct gap, so the index there is the real part of a complex one, which we haven't tested and which can change fast with the wavelength. The mean index doesn't rise from 656 nm to 486, where it is 2.02 and 1.87, so it has no Abbe number.", "Sunlight (AM1.5G) offers 51.5 mA/cm² above the band gap of 0.94 eV, of which a film 500 nm thick on a mirror, with no reflection at its front, absorbs 42.1 by direct transitions. With only the radiative loss of a perfect absorber with that gap, a film's efficiency would be 25.1%. That is as uncertain as the absorption near the edge.", "The shift exceeds the gap that it corrects, so the strength of the absorption near the edge is uncertain. Where that absorption is strong, the index is uncertain too, even at long wavelengths. In a magnet one shift for all transitions is crude, and those within an ion's own shell, which colour many such crystals, are missing. Its magnetic order, with its orbitals, has less symmetry than the given structure, and so adds to any difference between polarisations. Domains, or warmth, would average that part out. With Np, spin–orbit coupling could lower the edge by anything from almost nothing to about 1.2 eV, and no value from this spectrum is corrected for that. If p, d or f levels of Np form a band edge, spin–orbit coupling mixes them, which can brighten a weak or forbidden transition, though not one that parity forbids. r²SCAN misplaces the f levels of Np, so the transitions from or to them are unreliable.", "The order of its spins splits polarisations that the given structure makes alike, so the spread of the onsets is unsure, and the birefringence may owe something to that order.", "The remaining notes are on the crystal's structure and ground state.", "In its magnetic order, a distortion shifts atoms by up to 0.01 Å, which is averaged out in the structure that is given."]}, "run_times": {"this_property": ["HSE06 single point with band energies, 2 runs (24 atoms, 12 k-points, bands at 10 k-points, spin-polarised): 34 to 47 min each on 16 vCPUs (Intel Xeon).", "PBEsol+U single point, 2 runs (24 atoms, 6 k-points, spin-polarised): 23 s to 7.8 min each on 4 vCPUs (Intel Xeon).", "PBEsol+U search for the lowest filling of the orbitals (24 atoms, 6 k-points, spin-polarised, light settings): 6.4 min on 4 vCPUs (Intel Xeon).", "r²SCAN single point with independent-particle optics, 2 runs (24 atoms, 240 k-points, spin-polarised): 20 min (1 k-point for the optics, 98 empty bands) and 95 min (173 empty bands, k·p interpolation between the k-points) on 32 vCPUs (Intel Xeon).", "Together these used 84 vCPU-hours."]}}